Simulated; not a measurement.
{"material": "amorphous Si₇₄Ge₁₀Al₈Zn₈ oxide", "family": "silicate glasses and oxynitrides", "design": {"base": "Si", "second": "Ge", "second_percent": 10, "third": "Zn", "third_percent": 8, "fourth": "Al", "fourth_percent": 8, "nitrogen": 0}, "nominal_atomic_percent": {"Al": 2.78, "Ge": 3.47, "O": 65.28, "Si": 25.69, "Zn": 2.78}, "method": "One cell of this glass, which learned potentials quenched from the melt and DFT then relaxed. One cell's values scatter about the glass's. Springs kept the hot anions from pairing. So fast a quench leaves more disorder than a real glass has, and the composition may really crystallise or unmix. VASP then calculated the cells in r²SCAN+rVV10 at one k-point, without spin. A cell counts as relaxed if no force is over 0.15 eV/Å. A learned potential proposes how the ions follow a strain or a field, and directions in which it slides are pinned. That can leave one cell's modulus a fifth too high. The moduli are Voigt's averages, an upper bound. Neighbours are counted within 1.32 times the cation's usual distance to its three nearest anions, and their means are over the cations. The mean bond length averages each kind of bond's median. The formation energy is from the elements' crystals and molecules, whose runs had their own cutoff and k-meshes, with no correction. The electrons' responses are plain r²SCAN's. The spectrum is of independent electrons on a finer mesh, with the empty bands raised by HSE06's shift. Tauc's line is fitted where α is 30,000 to 200,000 per cm, and no gap is given where it ends well below the cells' lowest transitions. The index is at 633 nm, from ε∞ in a finite field, with that spectrum's dispersion.", "check_against_measurements": {"summary": "Against measurements on dense films and bulk glasses of oxides and oxynitrides, this method's mean error, and its root-mean-square error in a change, were: density 1% low and 5% (45 cases); Young's modulus 18% low and 21% (29 cases); index 1% high and 3% (34 cases); dielectric constant κ 3% low and 37% (76 cases); Tauc gap 13% low and 23% (31 cases, and 1 with no value). Over amorphous materials of all sorts, they were 1% high and 2% for 50 bond lengths, and 1% high and 13% for 53 coordination numbers. No formation energy or thermal conductivity was compared.", "properties": {"density": {"bar": "met", "least_change_taken_as_resolved": "12%"}, "Young's modulus": {"bar": "missed, with an error in a change of 21% (23% among films), against a bar of 11% and 64% for predicting no change", "least_change_taken_as_resolved": "26%"}, "refractive index": {"bar": "missed, with an error in a change of 4.1% among films, against a bar of 3.5% and 19% for predicting no change", "least_change_taken_as_resolved": "7%"}, "dielectric constant κ": {"bar": "missed, with an error in a change of 37% (45% among films), against a bar of 15% and 90% for predicting no change", "least_change_taken_as_resolved": "57%"}, "Tauc gap": {"bar": "missed, with an error in a change of 23%, against a bar of 9% and 39% for predicting no change", "least_change_taken_as_resolved": "26%"}, "mean bond length": {"bar": "missed, with an error in a change of 2.7% among films, against a bar of 2% and 22% for predicting no change", "least_change_taken_as_resolved": "4%"}, "mean coordination number": {"bar": "missed, with an error in a change of 13% (15% among films), against a bar of 10% and 69% for predicting no change", "least_change_taken_as_resolved": "17%"}}}, "atoms_in_the_cell": {"Al": 4, "Ge": 3, "O": 67, "Si": 26, "Zn": 3}, "density_g_per_cm3": 2.461, "youngs_modulus_gpa": 56.946, "mean_coordination": 3.917, "mean_bond_length_angstrom": 1.663, "formation_energy_ev_per_atom": -2.769, "static_dielectric_constant": 4.445, "refractive_index": 1.492, "tauc_gap_ev": 5.578, "bulk_modulus_gpa": 30.481, "shear_modulus_gpa": 23.954, "electronic_dielectric_constant": 2.199, "hse06_gap_between_levels_at_gamma_ev": 5.64, "failures": [], "structure_from_the_learned_potential": {"cubic_cell_side_angstrom": 11.619, "positions_angstrom": {"Al": [[1.186, 1.998, 8.234], [3.238, 8.69, 6.651], [2.53, 9.265, 3.798], [8.045, 2.892, 5.744]], "Ge": [[1.45, 6.305, 10.132], [10.999, 10.862, 1.163], [0.504, 0.089, 3.651]], "O": [[8.112, 1.664, 1.775], [6.785, 6.139, 3.394], [5.785, 6.358, 8.878], [10.656, 3.057, 11.033], [0.91, 10.161, 1.522], [0.531, 6.81, 3.859], [9.719, 9.775, 0.776], [11.268, 1.376, 7.687], [10.355, 2.796, 2.195], [2.111, 5.474, 2.179], [11.004, 5.123, 1.227], [8.957, 4.163, 9.161], [11.342, 0.344, 11.454], [2.408, 8.08, 2.44], [11.329, 10.435, 6.795], [1.86, 8.037, 10.454], [5.935, 2.858, 8.348], [8.988, 6.04, 7.23], [5.616, 9.104, 8.498], [3.594, 10.324, 6.164], [8.35, 4.082, 3.02], [6.419, 11.23, 3.444], [11.43, 8.841, 8.844], [0.38, 7.339, 1.216], [6.948, 4.136, 5.216], [11.612, 7.821, 6.321], [2.331, 5.287, 11.181], [1.639, 1.202, 2.941], [1.189, 10.248, 4.235], [11.206, 4.85, 7.896], [6.01, 2.434, 0.489], [1.487, 10.503, 10.188], [8.303, 8.145, 2.399], [2.356, 8.047, 5.206], [2.353, 0.594, 0.428], [4.484, 1.157, 6.828], [3.991, 1.914, 2.068], [7.438, 8.944, 11.58], [9.446, 7.212, 0.295], [5.793, 3.668, 2.909], [1.374, 5.616, 6.023], [7.097, 11.557, 0.248], [1.524, 1.544, 9.825], [9.367, 8.653, 7.152], [4.374, 7.461, 6.927], [3.778, 11.095, 8.659], [4.034, 9.985, 3.569], [1.872, 0.564, 7.107], [5.581, 9.697, 1.554], [10.636, 0.008, 2.703], [6.967, 7.656, 6.9], [8.155, 1.994, 10.645], [11.612, 0.881, 5.128], [5.249, 10.311, 10.674], [4.195, 4.29, 0.972], [11.368, 6.254, 10.483], [6.232, 0.145, 8.538], [2.201, 8.962, 8.0], [8.773, 4.158, 0.294], [9.315, 3.477, 6.683], [1.855, 3.1, 1.099], [8.613, 1.901, 4.341], [6.272, 8.636, 3.939], [1.852, 5.994, 8.508], [8.532, 7.429, 4.911], [1.79, 3.482, 7.631], [7.072, 1.511, 6.404]], "Si": [[10.283, 3.735, 0.879], [0.197, 0.333, 6.613], [1.255, 0.378, 10.862], [2.446, 1.659, 1.64], [9.089, 3.315, 10.52], [8.88, 2.553, 2.868], [7.337, 1.51, 0.366], [1.348, 6.85, 2.474], [10.859, 6.493, 0.383], [1.144, 4.926, 7.478], [5.565, 9.91, 3.175], [3.429, 11.569, 7.133], [7.468, 7.588, 3.679], [5.256, 10.555, 9.084], [1.347, 9.173, 9.295], [6.347, 10.133, 0.222], [8.488, 7.418, 6.541], [8.702, 8.534, 0.886], [5.668, 7.597, 7.849], [2.602, 4.527, 0.959], [10.94, 8.945, 7.28], [1.04, 7.058, 5.38], [5.911, 1.459, 7.599], [5.043, 3.065, 1.621], [6.93, 4.558, 3.664], [9.62, 4.631, 7.72]], "Zn": [[5.857, 4.621, 8.535], [7.071, 0.56, 4.761], [1.811, 8.859, 0.628]]}}, "structure_relaxed_by_dft": {"cubic_cell_side_angstrom": 11.618, "positions_angstrom": {"Al": [[1.2, 2.005, 8.223], [3.24, 8.687, 6.665], [2.534, 9.272, 3.811], [8.046, 2.87, 5.752]], "Ge": [[1.434, 6.302, 10.129], [10.965, 10.88, 1.163], [0.503, 0.083, 3.648]], "O": [[8.13, 1.646, 1.771], [6.803, 6.112, 3.386], [5.79, 6.341, 8.883], [10.674, 3.084, 11.017], [0.872, 10.172, 1.534], [0.529, 6.837, 3.846], [9.679, 9.799, 0.777], [11.275, 1.394, 7.686], [10.377, 2.786, 2.18], [2.116, 5.505, 2.146], [10.993, 5.138, 1.24], [8.951, 4.181, 9.164], [11.319, 0.361, 11.448], [2.403, 8.115, 2.437], [11.327, 10.447, 6.807], [1.844, 8.036, 10.46], [5.998, 2.844, 8.343], [8.984, 6.058, 7.234], [5.561, 9.09, 8.512], [3.617, 10.317, 6.187], [8.376, 4.055, 3.036], [6.471, 11.182, 3.479], [11.424, 8.825, 8.839], [0.377, 7.354, 1.2], [6.942, 4.098, 5.21], [11.6, 7.83, 6.312], [2.325, 5.261, 11.154], [1.641, 1.2, 2.946], [1.187, 10.244, 4.251], [11.202, 4.859, 7.896], [6.023, 2.424, 0.474], [1.461, 10.498, 10.201], [8.291, 8.15, 2.402], [2.355, 8.061, 5.214], [2.335, 0.588, 0.432], [4.495, 1.165, 6.848], [3.996, 1.905, 2.049], [7.407, 8.933, 11.579], [9.44, 7.23, 0.295], [5.821, 3.647, 2.882], [1.365, 5.63, 6.013], [7.097, 11.545, 0.237], [1.525, 1.541, 9.813], [9.352, 8.679, 7.132], [4.361, 7.436, 6.925], [3.756, 11.113, 8.679], [4.032, 10.007, 3.587], [1.88, 0.573, 7.097], [5.565, 9.716, 1.569], [10.615, 0.024, 2.714], [6.956, 7.674, 6.919], [8.177, 1.985, 10.641], [11.607, 0.885, 5.124], [5.219, 10.31, 10.69], [4.199, 4.282, 0.964], [11.35, 6.246, 10.482], [6.227, 0.12, 8.545], [2.204, 8.969, 8.008], [8.772, 4.15, 0.3], [9.304, 3.493, 6.683], [1.851, 3.103, 1.108], [8.646, 1.877, 4.348], [6.238, 8.595, 3.931], [1.842, 6.012, 8.497], [8.515, 7.434, 4.914], [1.793, 3.493, 7.615], [7.104, 1.469, 6.404]], "Si": [[10.294, 3.741, 0.875], [0.2, 0.344, 6.612], [1.238, 0.387, 10.859], [2.444, 1.657, 1.641], [9.094, 3.32, 10.515], [8.91, 2.526, 2.866], [7.351, 1.498, 0.359], [1.349, 6.877, 2.457], [10.847, 6.503, 0.384], [1.141, 4.938, 7.468], [5.563, 9.899, 3.192], [3.436, 11.575, 7.14], [7.457, 7.573, 3.673], [5.229, 10.549, 9.099], [1.338, 9.171, 9.298], [6.328, 10.131, 0.229], [8.474, 7.432, 6.544], [8.68, 8.541, 0.886], [5.651, 7.587, 7.856], [2.605, 4.527, 0.948], [10.931, 8.954, 7.276], [1.036, 7.074, 5.371], [5.939, 1.436, 7.595], [5.051, 3.054, 1.605], [6.942, 4.531, 3.659], [9.614, 4.648, 7.721]], "Zn": [[5.901, 4.607, 8.525], [7.216, 0.497, 4.76], [1.82, 8.907, 0.622]]}}, "run_times": ["melt and quench on the learned potential PET-MAD-S 1.6 (with VASP's single points, to correct its pressure), 6 runs (98 to 103 atoms): 6,762 to 8,272 s each on 4 vCPUs (AMD EPYC).", "r²SCAN+rVV10 relaxation in VASP, 6 runs (98 to 103 atoms): 562 to 30,652 s each on 16 vCPUs (AMD EPYC).", "r²SCAN response to a field in VASP, 4 runs (101 to 103 atoms): 1,486 to 2,497 s each on 16 vCPUs (AMD EPYC, Intel Xeon).", "r²SCAN response to a field in VASP (again, by damped steps, as the Born charges had missed their sum rule), 2 runs (101 atoms): 1,564 to 4,470 s each on 16 vCPUs (AMD EPYC, Intel Xeon).", "r²SCAN+rVV10 force constants in VASP, 4 runs (101 to 103 atoms): 1,077 to 1,777 s each on 16 vCPUs (AMD EPYC, Intel Xeon).", "r²SCAN+rVV10 elastic constants in VASP, 6 runs (98 to 103 atoms): 1,974 to 3,088 s each on 16 vCPUs (AMD EPYC).", "HSE06 levels in VASP, 4 runs (101 to 103 atoms): 227 to 268 s each on 16 vCPUs (AMD EPYC).", "r²SCAN optical spectrum in VASP, 4 runs (101 to 103 atoms): 548 to 985 s each on 16 vCPUs (AMD EPYC, Intel Xeon)."]}